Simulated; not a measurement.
{"subject": "A step of wet etching: the Si–N bond of Si(OH)₃–NHSiH₃, attacked in water by H₃PO₄, with 6 further water molecules", "context": "The cluster is a free molecule that stands for one site of silicon nitride, with no lattice to hold it. The etchant is met in hot phosphoric acid. Clusters and etchants are crossed systematically, so this needn't be a workable etch, and one step's rate isn't a film's etch rate.", "cluster_smiles": "O[Si:1](O)(O)[NH:2][SiH3]", "etchant_smiles": "[OH:3]P(O)(O)=O", "numbered_atoms": "1 is the centre, 2 leaves it, and 3 or an atom like it attacks. Protons on N, O, S and halogens are free to move, so the names are of the starting forms.", "total_charge": 0, "method": {"search": "A learned potential (OrbMol-v2), with a correction for the solvent that we fitted to DFT, searched at random for the complexes, intermediates and saddles, with protons passing directly or by way of the other molecules. It kept only paths on which the named etchant breaks the named bond, though a water may bind the centre too, and which leave the cluster's other bonds whole. So an attack by another of the molecules, on another bond or on a capping group may be faster. Most of that search ran on a quicker network that we taught to copy the potential, which then refined the lowest. All structures are closed shells, so no path by way of radicals, or of the solid's own electrons and holes, was searched.", "structures_and_vibrations": "B3LYP-D4 in PySCF, in a C-PCM continuum of water with SMD's radii (but at least 2 Å for metals), then converged the lowest candidates, followed each saddle downhill to both its ends by relaxations in short steps, and gave the vibrations, by differences of its forces. Its basis is def2-SVP on H to F, and def2-TZVP on heavier atoms without the main groups' f functions, with diffuse functions on N, chalcogens and halogens. Every structure, vibration and energy here is from DFT or beyond. ", "energies": "Final energies are single points by PySCF, in the def2-TZVPD basis with density fitting, in SMD's continuum of water at 25 °C, with SMD18's radii for Br and I and at least 2 Å for each metal. Elements past Kr have def2's scalar-relativistic core potentials, and there is no other relativity, no spin–orbit coupling and no counterpoise correction. The second continuum is C-PCM, with 1.2 times the van der Waals radii (1.32 Å for H, and at least 2.4 Å for metals) and no surface tensions. The values in a vacuum are on the same structures. There most ions with two or more negative charges don't bind their last electrons, which only the basis holds in. CCSD(T) is a composite estimate of its basis limit in a vacuum, with ωB97M-V's solvation energy added: Hartree–Fock in quadruple zeta, MP2's correlation extrapolated from triple and quadruple zeta (both by PySCF), and Psi4's DLPNO-CCSD(T) less its local MP2 in triple zeta, with its normal cut-offs, but for a tight one on pairs and looser ones on triples. The bases are jun-cc-pV(n+d)Z for H, B to F and Al to Cl, cc-pwCVnZ for the d block, and aug-cc-pwCVnZ less its highest diffuse shell for the heavier p block, with core potentials from Cu on. The d block's outer cores and the heavier p block's d shells are correlated, and other cores are frozen. On 14 small reactions of ours, the local approximation was 0.014 eV (0.6% of their mean size) from canonical CCSD(T) on average, and at most 0.04 eV (3%), and bound every complex a little too weakly.", "charges_and_bond_orders": "Charges, Wiberg's bond orders (both in intrinsic atomic orbitals) and frontier levels are ωB97M-V's in SMD. Atoms are numbered by their lines in that point's own structure, and angles are in degrees.", "free_energies": "A free energy adds to each method's energy the zero-point and thermal terms of a rigid rotor and harmonic oscillator, with Grimme's free-rotor entropy for soft modes, at 1 mol/L. Each state is the lowest arrangement that was found for it, with no symmetry number or entropy of conformers, so values are for one bond. Changes of conformer and of hydrogen bonds, the moves of protons away from an intermediate's centre or within the reactants' and products' complexes, and a metal's uptake of water are all taken to be fast.", "barriers_and_rates": "The barrier is the largest rise in free energy along the path, from the separate reactants, their complex, or any intermediate that is reached before that rise's top. B3LYP-D4, with estimated thermal terms, judges which minima off the path are so reached. But where such a minimum seemed deep enough to raise the barrier, and its way in lay within about 30 kJ/mol of that top, ωB97M-V at 25 °C settles it for all methods. Every method's barrier is along the path that is lowest by ωB97M-V, which needn't be its own lowest. Rates are Eyring's, with no tunnelling or recrossing. The continuum is that of pure water at 25 °C at every temperature, which is a rough stand-in for a hot or concentrated bath, and its own entropy is counted in the energy. Bringing molecules together costs a gas's entropy here, so a barrier from the separate reactants probably grows too fast with temperature, by roughly 15 kJ/mol in 100 K, and these rates give no reliable activation energy."}, "known_errors": "These calculations missed their check against measurements, in every method. On 31 measured rates of molecules in water, ωB97M-V's barriers are 13 kJ/mol (17%) off on average, which is over a hundredfold in rate. It orders 49 of 53 clearly different pairs of molecules' rates rightly, but its differences are about as far off as the measured ones are large. Against 19 etch rates of Si, Ge and their compounds, each taken as one site's barrier, it's 27 kJ/mol (30%) off, and orders only 16 of 21 clear pairs rightly, so it doesn't predict selectivities. Its 22 activation energies are 30 kJ/mol (51%) too low on average. No molecule tested an oxidation, fluoride's attack on Si, or any bond of Si or Ge but Si–O, and nothing tested HfO₂, ZrO₂, a low-k film or any III–V compound but AlN. For Si–N bonds, ωB97M-V's barriers are 38 kJ/mol (40%) too low on average against six etch rates of silicon nitride, and they wrongly make it faster than silica in dilute HF. In our own tests, three new searches in place of the one, with an earlier and less thorough way of following them up, moved 102 barriers by 4 kJ/mol (6%) on average, 13 of them by over 10, and by at most 26. Converging and vibrating the structures again in a triple-zeta basis on every atom moved 21 smaller cases' barriers by 1.2 kJ/mol (1.4%) on average, and by at most 4. The forces leave out the grid's response. Adding it, on a finer grid, moved 34 structures' free energies by 0.3 kJ/mol on average (0.4% of a typical barrier), and by at most 3.", "separate_reactants": {"about": "The zero of every level is the cluster alone at 1 mol/L, and the etchant together with its waters at 1 mol/L, each in the continuum.", "cluster": {"centre": "Si2", "centre's_charge": 1.91, "centre's_neighbours": [{"atoms": "Si2–N5", "group": "NH(Si), which leaves", "length_ang": 1.702, "bond_order": 0.78, "charge": -1.22, "hydrogen_bonds_accepted": 0}, {"atoms": "Si2–O1", "group": "OH", "length_ang": 1.643, "bond_order": 0.74, "charge": -0.91, "hydrogen_bonds_accepted": 0, "angle_from_the_leaving_atom": 114}, {"atoms": "Si2–O3", "group": "OH", "length_ang": 1.643, "bond_order": 0.74, "charge": -0.91, "hydrogen_bonds_accepted": 0, "angle_from_the_leaving_atom": 103}, {"atoms": "Si2–O4", "group": "OH", "length_ang": 1.643, "bond_order": 0.74, "charge": -0.91, "hydrogen_bonds_accepted": 0, "angle_from_the_leaving_atom": 115}], "highest_filled_eV": -9.897, "lowest_empty_eV": 0.642}, "etchant_with_its_waters": {"molecules": "H₃PO₄ + 6 H₂O", "highest_filled_eV": -11.023}}, "mechanism": "associative: the centre takes a new group, and the bond breaks afterwards", "lowest_path_found": [{"point": "the reactants' complex", "molecules": "Si₂H₈NO₃⁺ + H₂PO₄⁻ + 6 H₂O", "free_energy_at_25_C_kJ_per_mol": {"ωB97M-V": 21.2, "PBE0-D3(BJ)": 11.7, "r²SCAN-D4": 11.9, "LC-ωPBE-D3(BJ)": 17.1, "ωB97M-V in C-PCM": 27.8}, "energy_without_thermal_terms_by_ωB97M-V_kJ_per_mol": -55.9, "centre": "Si2", "centre's_charge": 1.93, "centre's_neighbours": [{"atoms": "Si2–N5", "group": "NH₂(Si), which leaves", "length_ang": 1.819, "bond_order": 0.55, "charge": -0.99, "hydrogen_bonds_accepted": 0}, {"atoms": "Si2–O1", "group": "OH", "length_ang": 1.607, "bond_order": 0.83, "charge": -0.93, "hydrogen_bonds_accepted": 0, "angle_from_the_leaving_atom": 106}, {"atoms": "Si2–O3", "group": "OH", "length_ang": 1.616, "bond_order": 0.8, "charge": -0.93, "hydrogen_bonds_accepted": 0, "angle_from_the_leaving_atom": 106}, {"atoms": "Si2–O4", "group": "OH", "length_ang": 1.623, "bond_order": 0.78, "charge": -0.9, "hydrogen_bonds_accepted": 0, "angle_from_the_leaving_atom": 109}]}, {"point": "saddle 1", "what": "Between the two ends of its descents, Si2–O11 forms.", "unstable_mode_per_cm": "138i", "that_mode_mostly_changes": ["Si2–O11"], "free_energy_at_25_C_kJ_per_mol": {"ωB97M-V": 36.5, "PBE0-D3(BJ)": 38.4, "r²SCAN-D4": 33.6, "LC-ωPBE-D3(BJ)": 38.1, "ωB97M-V in C-PCM": 41.5}, "energy_without_thermal_terms_by_ωB97M-V_kJ_per_mol": -43.0, "centre": "Si2", "centre's_charge": 1.86, "centre's_neighbours": [{"atoms": "Si2–N5", "group": "NH₂(Si), which leaves", "length_ang": 1.862, "bond_order": 0.52, "charge": -0.95, "hydrogen_bonds_accepted": 0}, {"atoms": "Si2–O1", "group": "OH", "length_ang": 1.634, "bond_order": 0.75, "charge": -0.9, "hydrogen_bonds_accepted": 1, "angle_from_the_leaving_atom": 95}, {"atoms": "Si2–O3", "group": "OH", "length_ang": 1.639, "bond_order": 0.76, "charge": -0.9, "hydrogen_bonds_accepted": 0, "angle_from_the_leaving_atom": 95}, {"atoms": "Si2–O4", "group": "OH", "length_ang": 1.623, "bond_order": 0.8, "charge": -0.91, "hydrogen_bonds_accepted": 0, "angle_from_the_leaving_atom": 97}, {"atoms": "Si2–O11", "group": "O(P)", "length_ang": 2.364, "bond_order": 0.21, "charge": -1.02, "hydrogen_bonds_accepted": 1, "angle_from_the_leaving_atom": 175}]}, {"point": "intermediate 1", "what": "an adduct", "molecules": "Si₂H₁₀PNO₇ + 6 H₂O", "free_energy_at_25_C_kJ_per_mol": {"ωB97M-V": 2.3, "PBE0-D3(BJ)": 4.5, "r²SCAN-D4": -0.1, "LC-ωPBE-D3(BJ)": 2.4, "ωB97M-V in C-PCM": 8.9}, "energy_without_thermal_terms_by_ωB97M-V_kJ_per_mol": -84.1, "centre": "Si2", "centre's_charge": 1.85, "centre's_neighbours": [{"atoms": "Si2–N5", "group": "NH₂(Si), which leaves", "length_ang": 1.987, "bond_order": 0.41, "charge": -0.93, "hydrogen_bonds_accepted": 0}, {"atoms": "Si2–O1", "group": "OH", "length_ang": 1.671, "bond_order": 0.69, "charge": -0.89, "hydrogen_bonds_accepted": 1, "angle_from_the_leaving_atom": 86}, {"atoms": "Si2–O3", "group": "OH", "length_ang": 1.678, "bond_order": 0.68, "charge": -0.89, "hydrogen_bonds_accepted": 1, "angle_from_the_leaving_atom": 86}, {"atoms": "Si2–O4", "group": "OH", "length_ang": 1.647, "bond_order": 0.75, "charge": -0.93, "hydrogen_bonds_accepted": 0, "angle_from_the_leaving_atom": 87}, {"atoms": "Si2–O11", "group": "O(P)", "length_ang": 1.787, "bond_order": 0.53, "charge": -0.98, "hydrogen_bonds_accepted": 0, "angle_from_the_leaving_atom": 179}], "imaginary_modes_counted_as_real_per_cm": ["40i"]}, {"point": "saddle 2", "what": "Between the two ends of its descents, Si2–N5 breaks.", "unstable_mode_per_cm": "132i", "that_mode_mostly_changes": ["Si2–N5"], "free_energy_at_25_C_kJ_per_mol": {"ωB97M-V": 28.9, "PBE0-D3(BJ)": 29.9, "r²SCAN-D4": 22.0, "LC-ωPBE-D3(BJ)": 33.6, "ωB97M-V in C-PCM": 38.6}, "energy_without_thermal_terms_by_ωB97M-V_kJ_per_mol": -60.4, "centre": "Si2", "centre's_charge": 1.89, "centre's_neighbours": [{"atoms": "Si2–N5", "group": "NH₂(Si), which leaves", "length_ang": 2.552, "bond_order": 0.16, "charge": -0.99, "hydrogen_bonds_accepted": 0}, {"atoms": "Si2–O1", "group": "OH", "length_ang": 1.65, "bond_order": 0.71, "charge": -0.88, "hydrogen_bonds_accepted": 1, "angle_from_the_leaving_atom": 78}, {"atoms": "Si2–O3", "group": "OH", "length_ang": 1.645, "bond_order": 0.74, "charge": -0.87, "hydrogen_bonds_accepted": 1, "angle_from_the_leaving_atom": 81}, {"atoms": "Si2–O4", "group": "OH", "length_ang": 1.632, "bond_order": 0.77, "charge": -0.92, "hydrogen_bonds_accepted": 0, "angle_from_the_leaving_atom": 80}, {"atoms": "Si2–O11", "group": "O(P)", "length_ang": 1.692, "bond_order": 0.62, "charge": -0.98, "hydrogen_bonds_accepted": 0, "angle_from_the_leaving_atom": 177}]}, {"point": "the products' complex", "molecules": "SiH₄PO₇⁻ + SiH₆N⁺ + 6 H₂O", "free_energy_at_25_C_kJ_per_mol": {"ωB97M-V": -26.7, "PBE0-D3(BJ)": -29.7, "r²SCAN-D4": -31.4, "LC-ωPBE-D3(BJ)": -26.1, "ωB97M-V in C-PCM": -22.9}, "energy_without_thermal_terms_by_ωB97M-V_kJ_per_mol": -105.2, "centre": "Si2", "centre's_charge": 1.94, "centre's_neighbours": [{"atoms": "Si2–N5", "group": "NH₃(Si), which leaves", "length_ang": 4.876, "bond_order": 0, "charge": -0.8, "hydrogen_bonds_accepted": 0}, {"atoms": "Si2–O1", "group": "OH", "length_ang": 1.638, "bond_order": 0.74, "charge": -0.91, "hydrogen_bonds_accepted": 1}, {"atoms": "Si2–O3", "group": "OH", "length_ang": 1.622, "bond_order": 0.79, "charge": -0.93, "hydrogen_bonds_accepted": 0}, {"atoms": "Si2–O4", "group": "OH", "length_ang": 1.622, "bond_order": 0.78, "charge": -0.91, "hydrogen_bonds_accepted": 1}, {"atoms": "Si2–O11", "group": "O(P)", "length_ang": 1.656, "bond_order": 0.67, "charge": -0.99, "hydrogen_bonds_accepted": 0}]}], "barrier": {"at_25_C_kJ_per_mol": {"ωB97M-V": 36.5, "PBE0-D3(BJ)": 38.4, "r²SCAN-D4": 33.6, "LC-ωPBE-D3(BJ)": 38.1, "ωB97M-V in C-PCM": 41.5}, "range_over_the_methods_kJ_per_mol": 7.9, "that_range_as_percent_of_ωB97M-V's_barrier": 22, "by_ωB97M-V_it_runs": "from the separate reactants to saddle 1", "its_parts_by_ωB97M-V_kJ_per_mol": {"energy_in_a_vacuum": -57.4, "the_continuum": 14.4, "zero_point_energy": 19.5, "thermal_enthalpy": -3.2, "minus_T_times_entropy": 63.2}, "the_same_rise_by_the_structures'_B3LYP-D4_kJ_per_mol": 36.4}, "rates": [{"celsius": 25, "barrier_by_ωB97M-V_kJ_per_mol": 36.5, "log10_of_the_rate_per_second_with_1_mol_per_L_of_etchant": {"ωB97M-V": 6.4, "PBE0-D3(BJ)": 6.1, "r²SCAN-D4": 6.9, "LC-ωPBE-D3(BJ)": 6.1, "ωB97M-V in C-PCM": 5.5}, "log10_of_the_dilute_rate_constant_from_the_separate_reactants_by_ωB97M-V_L_per_mol_s": 6.4}, {"celsius": 80, "barrier_by_ωB97M-V_kJ_per_mol": 48.2, "log10_of_the_rate_per_second_with_1_mol_per_L_of_etchant": {"ωB97M-V": 5.7, "PBE0-D3(BJ)": 5.5, "r²SCAN-D4": 6.2, "LC-ωPBE-D3(BJ)": 5.5, "ωB97M-V in C-PCM": 5.0}}, {"celsius": 160, "barrier_by_ωB97M-V_kJ_per_mol": 65.3, "log10_of_the_rate_per_second_with_1_mol_per_L_of_etchant": {"ωB97M-V": 5.1, "PBE0-D3(BJ)": 4.8, "r²SCAN-D4": 5.4, "LC-ωPBE-D3(BJ)": 4.9, "ωB97M-V in C-PCM": 4.4}}], "net_reaction": {"about": "That bond's reaction with the neutral reagent, between separate molecules in the continuum with no explicit water, each at 1 mol/L but for water, which is pure. Against eight measured equilibria, ωB97M-V's net reactions are 28 kJ/mol (109%) too favourable for the four in which HF replaces a borate's OH, and 6 (47%) off on average for the rest.", "smiles": "O=P(O)(O)O + O[Si](O)(O)N[SiH3] >> N[SiH3] + O=P(O)(O)O[Si](O)(O)O", "free_energy_at_25_C_kJ_per_mol": {"ωB97M-V": -30.0, "PBE0-D3(BJ)": -28.2, "r²SCAN-D4": -32.0, "LC-ωPBE-D3(BJ)": -28.0, "CCSD(T)": -30.6, "ωB97M-V in C-PCM": -35.9}, "energy_without_thermal_terms_by_ωB97M-V_kJ_per_mol": -33.7}, "other_saddles_or_held_points": {"about": "These are the structures' own B3LYP-D4 energies, with no thermal terms, above the reactants' complex. None is on the paths above.", "list": [{"between": ["intermediate 1", "an adduct"], "is_a_saddle": true, "energy_kJ_per_mol": 10.3, "changing_bonds_ang": ["O–H 1.23", "O–H 1.19"]}, {"between": ["the products' complex", "an adduct"], "is_a_saddle": true, "energy_kJ_per_mol": 35.7, "changing_bonds_ang": ["Si–N 2.78"]}]}, "starts_in_the_search": 9655, "series": ["Si–NHSiH₃, with NH₂ or OH on the centre, in which what changes is the number of OH groups on the centre", "Si–NHSiH₃, with OH or F on the centre, in which what changes is the number of F groups on the centre", "Si(OH)–NHSiH₃, with OH or NHSiH₃ on the centre, in which what changes is the number of NHSiH₃ groups on the centre", "Si(OH)₃ bound to N, in which what changes is the group that leaves", "Si(OH)₃ bound to SiH₃ through a bridge, in which what changes is the bridge", "Si(OH)₃–NHSiH₃ with each etchant"], "structures_ang": {"the separate cluster": ["O 0.000 -0.064 -2.437", "Si -0.489 0.270 -0.905", "O 0.130 1.678 -0.326", "O -2.114 0.338 -1.137", "N 0.019 -0.865 0.258", "Si 0.918 -0.615 1.723", "H 0.947 -0.204 -2.588", "H -0.049 2.507 -0.793", "H -2.675 0.465 -0.358", "H -0.240 -1.836 0.075", "H 2.266 -0.049 1.460", "H 1.068 -1.937 2.377", "H 0.219 0.311 2.650"], "the reactants' complex": ["O 0.885 -1.515 1.858", "Si 1.036 0.035 2.253", "O -0.152 0.704 3.122", "O 2.397 0.326 3.087", "N 1.090 0.962 0.689", "Si 1.250 2.777 0.703", "O -0.946 -1.241 -2.563", "P -1.298 -1.267 -1.026", "O -0.387 -2.218 -0.275", "O -2.772 -1.843 -1.075", "O -1.291 0.145 -0.454", "O 2.763 -0.127 -1.249", "O 2.109 -2.738 -1.213", "O -3.822 -1.898 1.337", "O -2.528 0.491 1.901", "O -1.113 2.227 -2.218", "O 0.858 0.528 -3.153", "H 0.354 -1.800 1.044", "H -1.081 0.661 2.762", "H 3.221 -0.121 2.842", "H 1.832 0.557 0.057", "H 2.250 3.122 1.731", "H -0.085 3.311 1.026", "H 1.694 3.161 -0.650", "H -0.208 -0.582 -2.815", "H 3.717 0.024 -1.320", "H 0.192 0.714 0.181", "H -3.422 -1.070 1.694", "H 2.629 -1.114 -1.255", "H 2.061 -3.126 -2.100", "H 1.168 -2.613 -0.932", "H -3.472 -2.613 1.890", "H -3.195 -1.929 -0.162", "H -2.161 0.460 0.976", "H -3.097 1.276 1.939", "H -1.131 3.080 -1.760", "H -1.286 1.544 -1.527", "H 1.593 0.402 -2.508", "H 0.350 1.309 -2.838"], "saddle 1": ["O 0.649 -0.787 0.361", "Si 0.585 0.813 0.687", "O -0.619 1.386 1.640", "O 1.392 1.835 -0.281", "N 1.863 0.741 2.039", "Si 3.355 -0.263 1.742", "O -2.337 0.130 -3.021", "P -1.838 -0.267 -1.577", "O -0.917 -1.473 -1.611", "O -3.219 -0.612 -0.895", "O -1.173 0.921 -0.890", "O 1.179 -1.125 -3.368", "O -0.653 -2.186 2.356", "O -3.126 -1.232 1.632", "O 0.684 -0.624 4.220", "O -0.032 2.801 -2.396", "O -0.309 0.928 -4.456", "H 0.124 -1.141 -0.420", "H -1.457 1.501 1.164", "H 0.966 2.241 -1.074", "H 2.132 1.701 2.294", "H 3.764 -0.070 0.339", "H 2.990 -1.658 2.040", "H 4.380 0.241 2.678", "H -1.587 0.436 -3.638", "H 0.453 -1.346 -2.735", "H 1.402 0.350 2.901", "H -2.252 -1.602 1.911", "H 1.270 -1.906 -3.933", "H -0.527 -3.148 2.348", "H -0.106 -1.834 1.616", "H -3.251 -0.441 2.180", "H -3.157 -0.850 0.090", "H 0.142 -1.245 3.680", "H 0.044 -0.105 4.729", "H -0.355 3.714 -2.361", "H -0.700 2.249 -1.917", "H -0.084 1.705 -3.899", "H 0.325 0.224 -4.172"], "intermediate 1": ["O 0.758 -0.849 0.200", "Si 0.756 0.822 0.210", "O -0.158 1.624 1.366", "O 1.857 1.670 -0.673", "N 2.150 0.664 1.618", "Si 3.503 -0.491 1.304", "O -2.128 0.596 -2.911", "P -1.738 0.113 -1.474", "O -1.414 -1.351 -1.379", "O -3.001 0.526 -0.647", "O -0.523 0.973 -1.029", "O -2.241 -2.989 0.704", "O -0.041 -2.331 2.361", "O -3.372 -0.640 1.584", "O -1.312 -0.029 3.330", "O 1.311 2.605 -3.226", "O -0.175 0.735 -4.581", "H 0.102 -1.251 -0.415", "H -0.987 1.990 1.023", "H 1.590 1.973 -1.569", "H 2.515 1.608 1.788", "H 3.087 -1.808 1.822", "H 4.683 0.006 2.046", "H 3.784 -0.525 -0.141", "H -1.358 0.618 -3.584", "H -1.950 -2.478 -0.085", "H 1.683 0.404 2.496", "H -3.090 -1.560 1.347", "H -1.473 -2.942 1.313", "H 0.658 -2.879 2.748", "H 0.383 -1.832 1.623", "H -2.697 -0.356 2.252", "H -3.128 0.068 0.275", "H -0.837 -0.873 3.162", "H -0.856 0.612 2.744", "H 2.140 2.889 -3.643", "H 0.765 3.408 -3.186", "H 0.437 1.381 -4.150", "H 0.319 -0.098 -4.626"], "saddle 2": ["O 0.645 -0.530 0.177", "Si 0.700 1.107 0.373", "O 0.406 1.697 1.880", "O 1.779 1.933 -0.530", "N 2.874 0.379 1.495", "Si 3.605 -0.936 0.586", "O -1.735 1.833 -2.601", "P -1.855 0.947 -1.288", "O -1.461 -0.495 -1.564", "O -3.238 1.163 -0.735", "O -0.785 1.562 -0.299", "O -2.541 -2.285 0.291", "O -0.447 -2.086 2.146", "O -3.644 -0.225 1.348", "O -1.745 0.207 3.031", "O 0.885 1.874 -3.140", "O 0.624 -0.802 -3.340", "H -0.058 -0.782 -0.469", "H 1.124 1.675 2.527", "H 1.528 2.032 -1.481", "H 3.430 1.238 1.490", "H 2.932 -2.196 0.968", "H 5.055 -1.071 0.892", "H 3.472 -0.674 -0.863", "H -0.788 1.938 -2.909", "H -2.148 -1.761 -0.448", "H 2.720 0.130 2.476", "H -3.305 -1.124 0.973", "H -1.799 -2.408 0.925", "H 0.135 -1.599 1.518", "H 0.114 -2.740 2.589", "H -2.925 0.037 2.036", "H -3.532 0.410 0.535", "H -1.279 -0.653 2.909", "H -1.098 0.864 2.698", "H 0.931 0.903 -3.352", "H 1.289 2.344 -3.885", "H -0.176 -0.777 -2.760", "H 0.309 -1.126 -4.197"], "the products' complex": ["O -0.386 1.263 0.331", "Si 0.986 1.104 1.211", "O 1.139 2.235 2.362", "O 2.272 1.223 0.230", "N -0.821 -2.311 -1.764", "Si -2.510 -1.718 -1.422", "O -1.125 -1.841 1.997", "P 0.350 -1.846 1.748", "O 1.018 -2.655 2.959", "O 0.835 -2.394 0.430", "O 0.949 -0.378 1.949", "O 2.520 -0.960 -1.204", "O -1.124 2.215 3.835", "O 2.282 3.149 -1.807", "O -0.187 1.963 -2.353", "O -2.355 0.524 2.028", "O 0.670 -0.434 -3.208", "H -1.237 1.073 0.804", "H 0.364 2.310 2.983", "H 2.444 0.418 -0.357", "H -0.225 -2.383 -0.893", "H -3.108 -2.672 -0.472", "H -2.360 -0.364 -0.869", "H -3.204 -1.720 -2.725", "H 0.342 0.480 -2.977", "H 1.973 -2.808 2.857", "H 1.984 -1.558 -0.630", "H -0.302 -1.657 -2.404", "H 1.951 -0.802 -1.992", "H -1.674 1.597 3.297", "H -1.019 1.777 4.694", "H 2.367 2.556 -1.027", "H 2.261 4.045 -1.439", "H -0.385 1.718 -1.422", "H 0.642 2.489 -2.271", "H -2.011 -0.410 2.063", "H -3.302 0.466 1.832", "H 0.795 -0.451 -4.168", "H -0.811 -3.239 -2.209"]}, "run_times": ["search by a learned potential (OrbMol-v2) plus a model of solvation (39 atoms): 885 s on 32 vCPUs (AMD EPYC).", "convergence of saddles, with the descents to their ends, by B3LYP-D4 in C-PCM water, in PySCF, 4 runs (39 atoms): 1,306 to 2,222 s each on 16 vCPUs (AMD EPYC, Intel Xeon).", "relaxation of the lowest candidates by B3LYP-D4 in C-PCM water, in PySCF, 4 runs (39 atoms): 800 to 1,103 s each on 16 vCPUs (AMD EPYC, Intel Xeon).", "vibrations by B3LYP-D4 in C-PCM water, in PySCF, 12 runs (39 atoms): 922 to 1,755 s each on 32 vCPUs (AMD EPYC, Intel Xeon).", "def2-TZVPD single points in PySCF, in four functionals in SMD water, and in ωB97M-V also in C-PCM and a vacuum, 8 runs (39 atoms): 729 to 1,232 s each on 16 vCPUs (AMD EPYC, Intel Xeon).", "search by a learned potential (OrbMol-v2) plus a model of solvation, 5 runs (13 to 26 atoms): 157 to 1,265 s each on 16 vCPUs (AMD EPYC).", "relaxation of the lowest candidates by B3LYP-D4 in C-PCM water, in PySCF, 3 runs (7 to 13 atoms): 19 to 172 s each on 4 vCPUs (AMD EPYC).", "vibrations by B3LYP-D4 in C-PCM water, in PySCF, 3 runs (7 to 13 atoms): 32 to 272 s each on 4 vCPUs (AMD EPYC).", "relaxation of the lowest candidates by B3LYP-D4 in C-PCM water, in PySCF, 3 runs (14 to 26 atoms): 173 to 778 s each on 8 vCPUs (AMD EPYC, Intel Xeon).", "vibrations by B3LYP-D4 in C-PCM water, in PySCF, 3 runs (14 to 26 atoms): 196 to 778 s each on 16 vCPUs (AMD EPYC, Intel Xeon).", "def2-TZVPD single points in PySCF, in four functionals in SMD water, and in ωB97M-V also in C-PCM and a vacuum, 6 runs (7 to 26 atoms): 45 to 909 s each on 4 vCPUs (AMD EPYC).", "search by a learned potential (OrbMol-v2) plus a model of solvation, 2 runs (7 to 8 atoms): 22 to 161 s each on 4 vCPUs (AMD EPYC)."]}